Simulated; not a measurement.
{"property": "cleavage", "host": "NiAl", "host_structure": "B2", "plane": "(1 1 1)", "series": ["The cleavage of B2 NiAl", "The cleavage of B2 crystals on (1 1 1)"], "definition": "The work of separation is the energy to part the crystal at a cut, per unit area, and so is the sum of the two new faces' energies. The rigid one moves the two sides apart with no atom relaxed, and the traction is its slope with the opening. The cut is the one with the lowest relaxed work that was found in the plane's own cell, and the lowest work also counts any wider cell that was searched. Griffith's toughness is the stress intensity at which a sharp mode-I crack on this plane releases the lowest work, by anisotropic elasticity in plane strain. It is given as a range over the directions of the crack's front. It leaves out lattice trapping and plastic flow, so a ductile metal's real toughness is far higher. The z axis is the plane's normal, so a slab's upper face is (1 1 1).", "method": "r²SCAN in VASP 6.6.1 (a patched build), on 20 atoms that are 16.5 Å thick, in a cell of 4.05 × 4.05 Å at 60°, with about 12.5 Å of vacuum once they're apart. The learned potential PET-MAD ranked 2 cuts of the plane's own cell, and searched the lowest for other forms, in 60 relaxations from shakes and bursts of heat. It searched 1 doubled cell likewise, for reconstructions and stepped cuts, in 346 more. r²SCAN then relaxed the starts that are listed, and every value and structure here is DFT's. No atom was added or removed, and a reconstruction of a longer period would be missed. Proposed forms in which a layer peels off were left out, since in a metastable crystal they begin another phase. So were clean faces on which the search's heat or hard shakes had put an atom on another element's site, or sunk one metal below another, which takes diffusion. The slab's middle, with 6 of its atoms, was held as in the crystal. The rest was relaxed on 48 k-points, and the energy is on 144 k-points, with Methfessel–Paxton smearing of 0.2 eV and, where its faces differ, a dipole correction. A relaxation had that only if the slab has a gap and its two vacuum levels differ by over 1 eV. The closed cell has the same points in the plane, and its cut was opened by lengthening its third vector, with fewer points along that as it opens, which can move the curve's tail by up to 3% of the work. All values are from plane waves to 600 eV and the PAW datasets Ni_sv_GW and Al. Stresses were corrected for the basis's Pulay stress. Moments, parallel on each face, were tried on any d elements among the atoms that lose bonds. A magnetic state is given if it's over 4 meV lower, so where moments are just setting in, a traction can be too high by a few per cent of the peak. PBEsol, RPBE and r²SCAN+rVV10 repeated the key energies, and the traction at r²SCAN's peak, as single points on its structures, strained to their own lattices, but for r²SCAN+rVV10, which is on r²SCAN's. The other functionals had the starting moments of r²SCAN's magnetic states, and tried no others. Bader's charges are from critic2. Neighbours are listed out to 3.02 Å, or to 1.22 times the nearest one's distance if that is more, and gaps are those on the k-mesh. There is no spin–orbit coupling, zero-point motion or temperature.", "known_errors": "The main method missed its check against published measurements, most of them taken from abstracts or at second hand: Griffith's toughness was off by 64% (1.3 MPa√m) at the median of 12 measured planes of metallic crystals, and too low in 9, as plastic flow adds to the real one, and the order was right in 60% of the pairs whose measurements differ by over 30%. The plane of lowest toughness was one that is seen to cleave most readily in 36 of 47 crystals. In a sample of planes, a finer k-mesh or a thicker slab moved the work by under 1%, but by 3% where a face reconstructs deeply. Single points in a second code, our DFT code, on the same structures gave most works within 2%, and all within about 4%. With dispersion a slab still attracts its images: twice the vacuum raised such functionals' works by up to 0.013 J/m², which is 3% of a layered crystal's. A harder search of the wider cells was then added wherever a wider form competes, except in metallic elements, but such a plane may have a still lower one. The traction is that of the cut of the lowest rigid work, and on the learned potential another cut's peak is over 10% lower in 4% of planes.", "rigid_work_of_separation_J_per_m2": {"r2SCAN": 4.84, "PBEsol": 4.89, "RPBE": 3.94, "r2SCAN+rVV10": 5.34}, "relaxed_work_of_separation_J_per_m2": {"r2SCAN": 4.51, "PBEsol": 4.56, "RPBE": 3.68, "r2SCAN+rVV10": 5.0}, "relaxed_work_of_separation_in_a_wider_cell_J_per_m2": {"r2SCAN": 4.27, "PBEsol": 4.33, "RPBE": 3.47, "r2SCAN+rVV10": 4.77}, "agreement_on_the_lowest_work": "The methods span 1.3 J/m², or 31% of their mean size.", "peak_traction_GPa": {"r2SCAN": 29.6, "PBEsol": 27.9, "RPBE": 23.7, "r2SCAN+rVV10": 30.6}, "agreement_on_the_traction": "The methods span 6.9 GPa, or 25% of their mean size.", "opening_at_the_peak_r2SCAN_ang": 0.6, "Griffith_toughness_r2SCAN_MPa_sqrt_m": [1.02, 1.05], "stiffness_along_the_normal_r2SCAN_GPa": 355, "cut": {"bonds_broken_in_the_cell": "6 Ni–Al of 2.48 Å, 3 Al–Al of 2.86 Å, 3 Ni–Ni of 2.86 Å", "outermost_atoms": "1 Ni on the upper face and 1 Al on the lower", "gap_between_its_atomic_planes_ang": 0.83, "bonds_broken_per_nm2": 84.7, "rigid_work_per_broken_bond_r2SCAN_eV": 0.36}, "perfect_crystal_r2SCAN": {"space_group": "Pm-3m (221)", "conventional_cell_to_which_the_indices_refer": {"a_ang": 2.86}, "atoms": [{"element": "Al", "neighbours_ang": "8 Ni at 2.477, 6 Al at 2.860", "bader_charge_e": 1.86}, {"element": "Ni", "neighbours_ang": "8 Al at 2.477, 6 Ni at 2.860", "bader_charge_e": -1.86}]}, "rigid_opening_r2SCAN": {"columns": ["opening_ang", "energy_J_per_m2", "traction_GPa"], "rows": ["0 | 0.0 | -0.06", "0.15 | 0.126 | 15.5", "0.3 | 0.432 | 24.2", "0.45 | 0.83 | 28.1", "0.6 | 1.268 | 29.6", "0.8 | 1.847 | 28.2", "1.05 | 2.511 | 24.6", "1.4 | 3.256 | 18.2", "1.9 | 3.973 | 11.0", "2.6 | 4.485 | 4.66", "3.6 | 4.748 | 1.23", "apart | 4.839 | –"]}, "starts_on_the_coarser_mesh_r2SCAN": [{"start": "the rigid cut", "work_J_per_m2": 4.51, "ended": "as the one given"}, {"start": "a shake of the best", "work_J_per_m2": 4.51}, {"start": "the potential's lowest", "cells": 2, "cut": "another, which is stepped", "work_J_per_m2": 4.27, "ended": "as the one given"}], "relaxed_slab_r2SCAN": {"work_function_eV": {"upper_face": 4.47, "lower_face": 4.36}, "outermost_atoms_of_the_upper_face": [{"element": "Ni", "depth_ang": 0.0, "moved_outwards_ang": -0.25, "moved_sideways_ang": 0.0, "neighbours_ang": "1 Al at 2.262, 3 Al at 2.389, 3 Ni at 2.684", "bader_charge_e": -1.32}, {"element": "Al", "depth_ang": 0.5, "moved_outwards_ang": 0.07, "moved_sideways_ang": 0.0, "neighbours_ang": "3 Ni at 2.389, 3 Ni at 2.475, 1 Ni at 2.534, 3 Al at 2.923", "bader_charge_e": 1.66}, {"element": "Ni", "depth_ang": 1.32, "moved_outwards_ang": 0.07, "moved_sideways_ang": 0.0, "neighbours_ang": "3 Al at 2.475, 4 Al at 2.519, 3 Ni at 2.684, 3 Ni at 2.898", "bader_charge_e": -1.25}, {"element": "Al", "depth_ang": 2.26, "moved_outwards_ang": -0.04, "moved_sideways_ang": 0.0, "neighbours_ang": "1 Ni at 2.262, 1 Ni at 2.441, 3 Ni at 2.461, 3 Ni at 2.517, 3 Al at 2.823, 3 Al at 2.923", "bader_charge_e": 1.9}], "outermost_atoms_of_the_lower_face": [{"element": "Al", "depth_ang": 0.0, "moved_outwards_ang": -0.05, "moved_sideways_ang": 0.0, "neighbours_ang": "1 Ni at 2.427, 3 Ni at 2.482, 3 Al at 2.778", "bader_charge_e": 1.25}, {"element": "Ni", "depth_ang": 0.84, "moved_outwards_ang": -0.06, "moved_sideways_ang": 0.0, "neighbours_ang": "1 Al at 2.416, 3 Al at 2.428, 3 Al at 2.482, 3 Ni at 2.823", "bader_charge_e": -2.35}, {"element": "Al", "depth_ang": 1.5, "moved_outwards_ang": 0.1, "moved_sideways_ang": 0.0, "neighbours_ang": "3 Ni at 2.428, 3 Ni at 2.511, 1 Ni at 2.549, 3 Al at 2.778, 3 Al at 2.919", "bader_charge_e": 1.79}, {"element": "Ni", "depth_ang": 2.43, "moved_outwards_ang": 0.0, "moved_sideways_ang": 0.0, "neighbours_ang": "1 Al at 2.427, 4 Al at 2.478, 3 Al at 2.511, 3 Ni at 2.823, 3 Ni at 2.846", "bader_charge_e": -1.71}], "structure": {"cell_ang": [[4.045, 0.0, 0.0], [2.023, 3.503, 0.0], [0.0, 0.0, 28.2]], "atoms_ang": ["Al -2.023 -1.168 6.296", "Ni 2.023 1.168 7.137", "Al 0.000 0.000 7.800", "Ni 4.045 2.336 8.723", "Al 2.023 1.168 9.552", "Ni 6.068 3.503 10.350", "Al 4.045 2.336 11.200", "Ni 8.091 4.671 12.030", "Al 6.068 3.503 12.856", "Ni 10.113 5.839 13.682", "Al 8.091 4.671 14.507", "Ni 12.136 7.007 15.333", "Al 10.113 5.839 16.159", "Ni 14.158 8.174 16.981", "Al 12.136 7.007 17.837", "Ni 16.181 9.342 18.647", "Al 14.158 8.174 19.423", "Ni 18.204 10.510 20.362", "Al 16.181 9.342 21.181", "Ni 20.226 11.678 21.684"]}}, "slab_in_the_wider_cell_r2SCAN": {"cell": "4.05 × 7.01 Å", "sort": "a stepped cut, which shares the atoms otherwise between the sides", "work_function_eV": 4.51, "outermost_atoms_of_either_face": [{"element": "Ni", "depth_ang": 0.0, "neighbours_ang": "1 Al at 2.247, 3 Al at 2.400, 2 Ni at 2.676, 1 Ni at 2.698", "bader_charge_e": -1.36}, {"element": "Al", "depth_ang": 0.46, "neighbours_ang": "2 Ni at 2.404, 2 Ni at 2.478, 1 Ni at 2.507, 1 Ni at 2.533, 1 Al at 2.799, 2 Al at 2.953", "bader_charge_e": 1.51}, {"element": "Al", "depth_ang": 0.5, "neighbours_ang": "1 Ni at 2.394, 1 Ni at 2.449, 3 Ni at 2.491, 2 Al at 2.804, 1 Al at 2.924", "bader_charge_e": 1.39}, {"element": "Ni", "depth_ang": 1.33, "neighbours_ang": "2 Al at 2.471, 4 Al at 2.496, 1 Al at 2.507, 2 Ni at 2.676, 3 Ni at 2.869", "bader_charge_e": -1.53}, {"element": "Ni", "depth_ang": 1.36, "neighbours_ang": "2 Al at 2.445, 1 Al at 2.456, 4 Al at 2.483, 1 Ni at 2.698, 1 Ni at 2.810, 2 Ni at 2.837", "bader_charge_e": -1.98}], "structure": {"cell_ang": [[4.045, 0.0, 0.0], [0.0, 7.007, 0.0], [0.0, 0.0, 29.0]], "atoms_ang": ["Al 0.000 -0.072 7.014", "Al 2.022 3.481 7.054", "Ni -2.023 1.141 6.550", "Ni -2.023 5.816 7.908", "Al -2.023 1.133 8.797", "Al 0.000 4.637 8.614", "Ni -4.045 2.280 7.881", "Ni -4.045 6.943 9.547", "Al -4.045 2.317 10.353", "Al -2.023 5.804 10.364", "Ni -6.068 3.503 9.503", "Ni -6.068 8.140 11.216", "Al -6.068 3.490 12.009", "Al -4.045 6.991 12.022", "Ni -8.091 4.652 11.174", "Ni -8.091 9.342 12.855", "Al -8.091 4.671 13.681", "Al -6.068 8.174 13.681", "Ni -10.113 5.839 12.855", "Ni -10.113 10.510 14.507", "Al -10.113 5.839 15.332", "Al -8.091 9.342 15.332", "Ni -12.136 7.007 14.507", "Ni -12.136 11.678 16.158", "Al -12.136 7.020 17.005", "Al -10.113 10.525 16.991", "Ni -14.159 8.174 16.158", "Ni -14.159 12.865 17.840", "Al -14.159 8.193 18.661", "Al -12.136 11.713 18.649", "Ni -16.181 9.376 17.798", "Ni -16.181 14.014 19.510", "Al -16.181 9.377 20.216", "Al -14.159 12.879 20.399", "Ni -18.204 10.573 19.466", "Ni -18.204 15.237 21.132", "Al -18.204 10.582 22.000", "Al -16.181 14.035 21.959", "Ni -20.227 11.700 21.105", "Ni -20.227 16.376 22.463"]}}, "run_times": ["r²SCAN relaxation of the crystal, in VASP (2 atoms): 230 s on 16 vCPUs (AMD EPYC).", "a search of cuts and their faces on the learned potential PET-MAD (20 atoms): 153 s on 16 vCPUs (AMD EPYC).", "r²SCAN relaxation of a slab, in VASP (20 atoms): 1,948 s on 16 vCPUs (AMD EPYC).", "r²SCAN trial of moments, in VASP (20 atoms): 788 s on 16 vCPUs (AMD EPYC).", "r²SCAN relaxation of a slab, from a shake, in VASP (20 atoms): 2,362 s on 16 vCPUs (AMD EPYC).", "r²SCAN single point of the closed cell, in VASP (20 atoms): 646 s on 16 vCPUs (AMD EPYC).", "r²SCAN single point of a slab, in VASP, 2 runs (20 atoms): 524 to 2,058 s each on 16 vCPUs (Intel Xeon).", "r²SCAN single point of a partly opened cut, in VASP, 10 runs (20 atoms): 626 to 1,157 s each on 16 vCPUs (AMD EPYC, Intel Xeon).", "PBEsol relaxation of the crystal, in VASP (2 atoms): 21 s on 16 vCPUs (AMD EPYC).", "PBEsol single point of the closed cell, in VASP (20 atoms): 190 s on 16 vCPUs (AMD EPYC).", "PBEsol single point of a slab, in VASP, 2 runs (20 atoms): 363 to 383 s each on 16 vCPUs (AMD EPYC).", "PBEsol single point of a partly opened cut, in VASP (20 atoms): 419 s on 16 vCPUs (AMD EPYC).", "RPBE relaxation of the crystal, in VASP (2 atoms): 35 s on 16 vCPUs (AMD EPYC).", "RPBE single point of the closed cell, in VASP (20 atoms): 327 s on 16 vCPUs (AMD EPYC).", "RPBE single point of a slab, in VASP, 2 runs (20 atoms): 298 to 364 s each on 16 vCPUs (AMD EPYC, Intel Xeon).", "RPBE single point of a partly opened cut, in VASP (20 atoms): 271 s on 16 vCPUs (Intel Xeon).", "r²SCAN+rVV10 single point of the closed cell, in VASP (20 atoms): 429 s on 16 vCPUs (AMD EPYC).", "r²SCAN+rVV10 single point of a slab, in VASP, 2 runs (20 atoms): 603 to 657 s each on 16 vCPUs (AMD EPYC, Intel Xeon).", "r²SCAN+rVV10 single point of a partly opened cut, in VASP (20 atoms): 659 s on 16 vCPUs (Intel Xeon).", "a search of faces in a wider cell on the learned potential PET-MAD, 2 runs (40 atoms): 317 to 915 s each on 16 vCPUs (AMD EPYC).", "r²SCAN relaxation of a slab, in VASP, 2 runs (40 atoms): 2,183 to 5,350 s each on 32 vCPUs (AMD EPYC, Intel Xeon).", "r²SCAN trial of moments, in VASP (40 atoms): 2,892 s on 32 vCPUs (AMD EPYC).", "r²SCAN single point of a slab, in VASP, 2 runs (40 atoms): 3,076 to 3,090 s each on 32 vCPUs (AMD EPYC).", "PBEsol single point of a slab, in VASP, 2 runs (40 atoms): 1,474 to 2,659 s each on 32 vCPUs (Intel Xeon).", "RPBE single point of a slab, in VASP, 2 runs (40 atoms): 1,757 to 2,247 s each on 32 vCPUs (AMD EPYC).", "r²SCAN+rVV10 single point of a slab, in VASP, 2 runs (40 atoms): 3,142 to 4,797 s each on 32 vCPUs (AMD EPYC, Intel Xeon).", "r²SCAN phonons and stiffness of the unstrained crystal, in VASP (32 atoms): 2,996 s on 32 vCPUs (AMD EPYC)."]}